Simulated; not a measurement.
{"formula": "AlNbO4", "space_group": "C2/m", "property": "point defect", "of": {"defect": "interstitial H"}, "method": {"name": "DD-RSH-CAM supercell at one k-point, with the atoms held where r²SCAN left them after a search in PBEsol, and corrected for its size", "program": "VASP 6.6.1, with our DFT code for the band gap and the permittivities, and pydefect 0.10.1 for the correction", "known_error": "This sort of defect wasn't checked systematically, but donors' levels deeper than 0.1 eV were 0.4 eV from measured ones on average, and anion vacancies' 0.2 eV."}, "notes": ["Charges from +1 to −1 were calculated, in a supercell of 96 atoms whose images lie 9.9 Å apart. There, at one mean-value k-point, away from Γ, VASP relaxed ten defect structures with PBEsol, and then, with r²SCAN, the best at each charge that the defect held. A relaxation stops, often at its first step in the second functional, once it is predicted to gain under 4 meV more in the first or 8 meV in the second, and that gain is counted. One that runs out of steps may have up to 50 meV left. The size correction (after Kumagai and Oba) uses a static permittivity of 9.6 to 15.5 by axis.", "VASP then ran DD-RSH-CAM on four of the defect's structures and on the perfect cell, with the atoms held. Those are the states that were stable in r²SCAN or might become so, and the hybrid hasn't tested any other charge. The valence-band top is the perfect cell's highest level, moved by r²SCAN's step from its k-point to the true top, and the gap of 6.6 eV is DD-RSH-CAM's by our DFT code. DD-RSH-CAM's share of exact exchange falls from 100% at short range to 26% at long range, which is the inverse of the crystal's electronic permittivity, and is half way between at 0.3 Å. Where a band edge is made of d levels whose shell isn't full, DD-RSH-CAM's gap can be far too wide: by 1 to 3 eV in the monoxides from MnO to NiO (Liu et al., 2020, J. Phys.: Condens. Matter 32, 015502). In our tests it is 0.7 eV too wide in TiO₂, whose shell is empty, and in LiCoO₂, whose cobalt has no moment, it is 6.5 eV where HSE06 gives 4.2.", "Only its likeliest places were calculated, so a lower one may have been missed. Only the nearest neighbours are listed, so longer bonds may be left out.", "The remaining notes are on the crystal's structure and ground state.", "In a wide-gap oxide of Ti, V, Nb, Ta, Mo or W, the gap in r²SCAN is typically 0 to 15% below the measured edge of absorption, by our tests."], "caution": "Some of these results are doubtful; see the notes after them.", "values": {"host_band_gap_eV": 6.64, "stable_charges": [1, 0, -1], "transition_levels": [{"charges": "+1/0", "above_valence_band_eV": 4.86, "below_conduction_band_eV": 1.78}, {"charges": "0/-1", "above_valence_band_eV": 6.05, "below_conduction_band_eV": 0.6}]}, "structure": {"cell": {"a": 12.135, "b": 3.766, "c": 6.482, "beta": 107.77}, "sites": [["Al", "4i", 0.2021, 0, 0.3235], ["Nb", "4i", 0.1047, 0, 0.7369], ["O", "4i", 0.0572, 0, 0.3624], ["O", "4i", 0.1409, 0, 0.0265], ["O", "4i", 0.2631, 0, 0.6418], ["O", "4i", 0.3575, 0, 0.2964]], "relaxed_in": "r²SCAN", "starting_structure": "a calculated one from the Materials Project"}, "ground_state": {"method": "r²SCAN", "program": "our DFT code", "energy_above_hull_meV_per_atom": 0, "magnetic_order": "none"}, "notes_on_the_results": {"notes": ["As the Fermi level rises through the gap, the defect's charge goes from +1 to 0, then −1. (+1/0) lies 4.86 eV above the valence-band top and 1.78 eV below the conduction-band bottom. (0/−1) lies 6.05 eV above the valence-band top and 0.60 eV below the conduction-band bottom.", "Counting from the valence-band top, the study from r²SCAN's energies, in HSE06's gap of 5.1 eV, has (+1/0) at 3.91 eV; (0/−1) unsettled at 4.58 eV. That puts (+1/0) 1.20 eV below HSE06's conduction-band bottom. That study's energy at a charge of 0 isn't plain r²SCAN's, whose self-interaction tends to spread a carrier. The trapped electron's energy is taken from its orbital, as calculated in the same structure without that carrier.", "At a charge of +1, it has 1 O at 1.02 Å. At a charge of 0, with one unpaired electron and 83% of the atoms' spin on one Nb, it has 1 O at 0.98 Å. At a charge of −1, it has 2 Nb at 1.99 to 2.10 Å and 2 O at 2.07 to 2.41 Å.", "At a charge of 0, DD-RSH-CAM leaves a force of 1.0 eV/Å, net of any in the perfect cell, on an atom, so that state might gain up to some tenths of an eV by relaxing. With self-interaction taken out, the study in r²SCAN traps an electron 1.20 eV from the conduction-band bottom, at a charge of 0. Methods can differ by half an eV or more on such a carrier, even on one structure."]}, "run_times": {"this_property": ["Our DFT code, r²SCAN DFPT permittivity and Born charges with their ground state (12 atoms, 72 k-points, further k-points of its own for the field's response): 9 s on 16 vCPUs (AMD EPYC).", "Our DFT code, RPA@r²SCAN dielectric matrix at one q-point with its ground state (12 atoms, 6 k-points, 1,266 empty bands, 150 eV screening cutoff): 16 s on 16 vCPUs (AMD EPYC).", "Our DFT code, DD-RSH-CAM single point (12 atoms, 36 k-points): 15 s on 16 vCPUs (AMD EPYC).", "Our DFT code, DD-RSH-CAM's screened stand-in single point with band energies (12 atoms, 36 k-points, bands at 6 k-points): 38 s on 16 vCPUs (AMD EPYC).", "Our DFT code, r²SCAN single point (12 atoms, 72 k-points): 6 s on 4 vCPUs (AMD EPYC).", "Our DFT code, HSE06 single point with band energies (12 atoms, 36 k-points, bands at 6 k-points): 28 s on 16 vCPUs (AMD EPYC).", "Our DFT code, r²SCAN single point with band energies (12 atoms, 128 k-points, bands at 4 k-points): 8 s on 4 vCPUs (AMD EPYC).", "Our DFT code, r²SCAN DFPT Γ-point phonons, permittivity and Born charges with their ground state (12 atoms, 72 k-points, further k-points of its own for the field's response): 14 s on 16 vCPUs (AMD EPYC).", "pydefect, finite-size charge corrections, 18 runs: 2 to 3 s each on 4 vCPUs, summing to 44 s.", "Its runs, timed or not, include those on the perfect crystal, and the semilocal search for the defect's structures."]}}